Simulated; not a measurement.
{"formula": "Pd2Ag3Au4", "space_group": "C2/m", "property": "plasma frequency and Fermi velocity", "method": {"name": "r²SCAN", "program": "The DFT code and BoltzTraP2 26.3.1", "known_error": "In our tests on 28 metals, its plasma frequencies missed the measured ones by 13% in the median and were mostly too high, most of all in the magnets Fe and FeSn, at 1.7 and 2.6 times the measured."}, "notes": ["BoltzTraP2 interpolated the bands from 2896 irreducible k-points. The sums over the Fermi surface are at 300 K, without spin–orbit coupling. The plasma frequency is Drude's, unscreened. All electrons are taken to have one mean free path λ, which isn't calculated. Correlations that make electrons heavier are left out."], "values": {"plasma_frequency_eV": 6.44, "rms_fermi_velocity_1e5_m_per_s": 9.71, "resistivity_times_mean_free_path_1e-16_ohm_m2": 11.9, "lowest_plasma_frequency_eV": 6.19, "highest_plasma_frequency_eV": 6.66, "resistivity_times_mean_free_path_along_best_axis_1e-16_ohm_m2": 11.3, "resistivity_times_mean_free_path_along_worst_axis_1e-16_ohm_m2": 12.6}, "structure": {"cell": {"a": 9.04, "b": 4.063, "c": 8.649, "beta": 108.02}, "sites": [["Pd", "4i", 0.3329, 0, 0.7781], ["Ag", "2a", 0, 0, 0], ["Ag", "4i", 0.3322, 0, 0.4442], ["Au", "4i", 0.0004, 0, 0.3319], ["Au", "4i", 0.3332, 0, 0.1116]], "relaxed_in": "r²SCAN", "starting_structure": "a calculated one from the Alexandria database"}, "ground_state": {"method": "r²SCAN", "program": "dft", "energy_above_hull_meV_per_atom": 2, "magnetic_order": "none"}, "notes_on_the_results": {"notes": ["The plasma frequency is 6.66 eV at 3° from c, 6.46 at 3° from the normal to the bc plane and 6.19 along b, with a root mean square of 6.44. On their own k-mesh, these sums have 0.28 states per eV and atom at the Fermi level.", "The resistivity times λ is 11.3 × 10⁻¹⁶ Ω m² at 5° from c, 11.9 at 5° from the normal to the bc plane and 12.6 along b, with a harmonic mean of 11.9."]}, "run_times": {"this_property": ["r²SCAN single point with band energies, 9 runs (9 atoms, 300 k-points): from 10 s (bands at 163 k-points) to 25 s (bands at 966 k-points) on 16 vCPUs (AMD EPYC), summing to 2.6 min.", "BoltzTraP2, band interpolation and Boltzmann transport, 4 runs (9 atoms): from 10 s (4 bands, 163 irreducible k-points) to 63 s (5 bands, 2,896 irreducible k-points) on 4 vCPUs (AMD EPYC), summing to 1.7 min.", "Together these used 48 vCPU-minutes."]}}